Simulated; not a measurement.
{"formula": "Li5AlO4", "space_group": "Pbca", "property": "point defect", "of": {"defect": "Li vacancy", "site": ["Li", "8c", 0.1384, 0.1018, 0.3856]}, "method": {"name": "HSE06 supercell at one k-point, with the atoms held where r²SCAN left them after a search in PBEsol, and corrected for its size", "program": "VASP 6.6.1, with our DFT code for the band gap and the permittivities, and pydefect 0.10.1 for the correction", "known_error": "This sort of defect wasn't checked systematically, but donors' levels deeper than 0.1 eV were 0.3 eV from measured ones on average, and anion vacancies' 0.5 eV; it binds localised holes less deeply than our study in r²SCAN, by up to 2 eV in the widest gaps."}, "notes": ["The remaining notes are on the crystal's structure and ground state.", "The gap in r²SCAN is typically 20 to 30% too narrow, by our tests."], "caution": "Some of these results are doubtful; see the notes after them.", "structure": {"cell": {"a": 8.909, "b": 9.066, "c": 9.032}, "sites": [["Li", "8c", 0.0992, 0.1445, 0.1269], ["Li", "8c", 0.1026, 0.6589, 0.8816], ["Li", "8c", 0.1315, 0.621, 0.1466], ["Li", "8c", 0.1384, 0.1018, 0.3856], ["Li", "8c", 0.1669, 0.6196, 0.6058], ["Al", "8c", 0.1162, 0.123, 0.8559], ["O", "8c", 0.0005, 0.2425, 0.9632], ["O", "8c", 0.0061, 0.5104, 0.7474], ["O", "8c", 0.2321, 0.243, 0.7519], ["O", "8c", 0.2387, 0.038, 0.9855]], "relaxed_in": "r²SCAN", "starting_structure": "a calculated one from the Materials Project"}, "values": {"host_band_gap_eV": 6.63, "stable_charges": [0, -1], "further_charges_may_be_stable": true, "transition_levels": [{"charges": "0/-1", "above_valence_band_eV": 1.0, "below_conduction_band_eV": 5.63}]}, "ground_state": {"method": "r²SCAN", "program": "our DFT code", "energy_above_hull_meV_per_atom": 0, "magnetic_order": "none"}, "notes_on_the_results": {"notes": ["Charges from +1 to −1 were calculated, in a supercell of 80 atoms whose images lie 8.9 Å apart. There, at one mean-value k-point, away from Γ, VASP relaxed 15 defect structures with PBEsol, and then, with r²SCAN, the best at each charge that the defect held. A relaxation stops, often at its first step in the second functional, once it is predicted to gain under 4 meV more in the first or 8 meV in the second, and that gain is counted. One that runs out of steps may have up to 50 meV left. The size correction (after Kumagai and Oba) uses a static permittivity of 6.5 to 7.0 by axis. Of three sites it is on the one that is lowest at a charge of −1, by 0.01 and 0.17 eV in PBEsol. Its other charges were started only there, and on another site its levels may differ. Of the five sites that Li has, only three were calculated.", "VASP then ran HSE06 on two of the defect's structures and on the perfect cell, with the atoms held. Those are the states that were stable in r²SCAN or might become so, and the hybrid hasn't tested any other charge. The valence-band top is the perfect cell's highest level, moved by r²SCAN's step from its k-point to the true top, and the gap of 6.6 eV is HSE06's by our DFT code.", "As the Fermi level rises through the gap, the defect's charge goes from 0 to −1. (0/−1) lies 1.00 eV above the valence-band top and 5.63 eV below the conduction-band bottom. No positive state was found to be stable in the gap (but no starting structure put a second hole into the first one's distortion).", "Counting from the valence-band top, the study from r²SCAN's energies, in the same gap, has (0/−1) at 1.96 eV. That study's energy at a charge of 0 isn't plain r²SCAN's, whose self-interaction tends to spread a carrier. The trapped hole's energy is taken from its orbital, as calculated in the same structure without that carrier.", "At a charge of −1, its 4 nearest O (at first 1.90 to 2.03 Å away) move about 0.1 Å outwards. At a charge of 0, with one unpaired electron and 75% of the atoms' spin on one O, its 4 nearest O (at first 1.90 to 2.03 Å away) move about 0.1 Å outwards.", "With self-interaction taken out, the study in r²SCAN traps a hole 1.96 eV from the valence-band top, at a charge of 0. Methods can differ by half an eV or more on such a carrier, even on one structure.", "HSE06 often makes so wide a gap too narrow, by a few tenths of an eV or, in the widest, by over 2 eV, so levels may lie further from one edge or both than is given, and one just inside the true gap may be missed."]}, "run_times": {"this_property": ["Our DFT code, r²SCAN single point (80 atoms, 3×3×3 k-mesh): 9 s on 16 vCPUs (AMD EPYC).", "Our DFT code, HSE06 single point (80 atoms, 8 k-points): 1.8 min on 32 vCPUs (AMD EPYC).", "Our DFT code, r²SCAN single point with band energies (80 atoms, 36 k-points, bands at 4 k-points): 13 s on 16 vCPUs (AMD EPYC).", "Our DFT code, r²SCAN DFPT Γ-point phonons, permittivity and Born charges with their ground state (80 atoms, 3×3×3 k-mesh, further k-points of its own for the field's response): 3.8 min on 16 vCPUs (AMD EPYC).", "pydefect, finite-size charge corrections, 22 runs: 2 to 4 s each on 4 vCPUs, summing to 55 s.", "Its runs, timed or not, include those on the perfect crystal, and the semilocal search for the defect's structures."]}}